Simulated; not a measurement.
{"formula": "Rb4Np3S10", "space_group": "I4/mmm", "property": "orbital make-up of the electronic states", "method": {"name": "r²SCAN+rVV10, with Löwdin's projections of the states", "program": "our DFT code", "known_error": "In our tests on 61 crystals, our DFT code and VASP agreed within 0.05 eV on a centre and 1 point on a share nine times in ten, but another choice of orbitals often changes a share by 10 to 60% of itself, and typically moves a centre by 0.1 eV, or by 0.3 for an early metal's d and 0.7 for a metal's p."}, "notes": ["Our DFT code projects the states on free atoms' orbitals, made orthogonal by Löwdin's method, and our own script averages over energy, so counts and shares are approximate.", "A shell's centre is the mean energy of the middle 80% of its filled states, over all its element's atoms, and its marks are the means around their 10% and 90% points. Its count includes its share of the bonds, so a formally empty shell has one too.", "Energies are from the Fermi level, and states are counted down to −12 eV, or −17 for Rb 4p, Np 6d and S 3p. A shell may have gaps between its marks, so its centre is a mean and needn't be a level. Weight in a distant band can pull a mark far out, and the centre too.", "In reality the 5f states of Np are much changed by spin–orbit coupling and by correlation, which are left out, so their figures are only a rough guide.", "Densities of states are of both spins, and are converged to about 5%, except beside narrow peaks and in dips. Those at the Fermi level are averaged over about 0.1 eV, so beside a steep edge they take in its tail.", "The empty d shell of Rb isn't projected on, though those of Ca, Sr and Ba are. So the other atoms' figures take in part of that weight, and can read up to about a fifth higher than they would beside one of those three.", "The rest of the states lies in shells that aren't named, such as most elements' outer s, or in no orbital, as between the atoms. Most metals' empty p shells aren't projected on, so their neighbours' counts and shares take in part of that weight.", "The d shell of Np is wide enough to take in part of the neighbours' states, so its weight in the filled states and at the Fermi level can be too high.", "These states are calculated without spin–orbit coupling, which would split Rb 4p.", "The remaining notes are on the crystal's structure and ground state.", "A partly filled 5f shell has several states in r²SCAN, and a calculation can end in one that is up to 0.1 eV per atom above the lowest, with another gap and another ranking of the magnetic orders.", "The ground state's moments on neptunium are the spins alone, without the orbital moments that spin–orbit coupling brings. The real moments on neptunium, and their order, may be quite different, or they may vanish.", "r²SCAN puts the filled 5f levels of neptunium too high and the empty ones too low, which can close a gap, and then makes its magnetic order unreliable.", "r²SCAN+rVV10 can give a metal moments that are too large, or that the real one lacks, and can choose the wrong order."], "caution": "The crystal's structure or ground state is in some doubt; see the notes after the results.", "values": {"filled_shells": {"Rb 4p": {"electrons_per_atom": 6.0, "centre_eV": -10.28, "lower_mark_eV": -10.4, "upper_mark_eV": -10.2}, "Np 6d": {"electrons_per_atom": 2.7, "centre_eV": null, "lower_mark_eV": null, "upper_mark_eV": -2.0}, "Np 5f": {"electrons_per_atom": 4.0, "centre_eV": -1.38, "lower_mark_eV": -2.4, "upper_mark_eV": -0.4}, "S 3p": {"electrons_per_atom": 4.5, "centre_eV": -2.12, "lower_mark_eV": -3.5, "upper_mark_eV": -0.9}}, "states_at_the_fermi_level_per_eV_per_atom": 0.38, "mean_states_per_eV_per_atom_in_ranges_from_the_fermi_level": {"−1.5 to 0 eV": 0.76, "−0.3 to 0 eV": 0.41, "0 to 0.3 eV": 0.28, "0 to 1.5 eV": 0.75}, "shares_at_the_fermi_level_percent": {"Np 5f": 49, "S 3p": 47, "Np 6d": 2, "the rest": 2}, "states_at_the_fermi_level_per_eV_per_atom_of_its_element": {"Np 6d": 0.036, "Np 5f": 1.06, "S 3p": 0.31}}, "structure": {"cell": {"a": 5.163, "c": 36.883}, "sites": [["Rb", "4e", 0, 0, 0.2971], ["Rb", "4e", 0, 0, 0.4301], ["Np", "2a", 0, 0, 0], ["Np", "4e", 0, 0, 0.1402], ["S", "4c", 0, 0.5, 0], ["S", "4e", 0, 0, 0.0721], ["S", "4e", 0, 0, 0.2064], ["S", "8g", 0, 0.5, 0.139]], "relaxed_in": "r²SCAN+rVV10", "starting_structure": "a calculated one from the Alexandria database"}, "ground_state": {"method": "r²SCAN+rVV10", "program": "our DFT code", "energy_above_hull_meV_per_atom": 120, "magnetic_order": "ferromagnetic", "kind_of_order_is_decided_in_this_method": false}, "notes_on_the_results": {"notes": ["Part of Np 6d lies far down, among the s bands, which pull its lower mark down to −12.1 eV, and can pull its centre too, which comes out at −4.69 eV, so neither is given as a value.", "Within 1.5 eV of the Fermi level the density of states, per eV and atom and averaged over about 0.1 eV, is highest (1.74) at the lower end of that range. Within 1.5 eV of the Fermi level it is lowest (0.25) at +0.25 eV.", "The remaining notes are on the crystal's structure and ground state.", "The magnetic order is undecided, since an order that lay near or below parallel spins in rougher runs has no final run on this structure."]}, "run_times": {"this_property": ["Our DFT code, r²SCAN+rVV10 single point with density of states (34 atoms, 196 k-points, 1,183-point k-mesh for the density of states, spin-polarised): 35 min on 16 vCPUs (Intel Xeon)."]}}